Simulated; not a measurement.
{"formula": "Y2O3", "space_group": "Pnma", "property": "point defect", "of": {"defect": "interstitial Y"}, "method": {"name": "HSE06 supercell at one k-point, with the atoms held where r²SCAN left them after a search in PBEsol, and corrected for its size", "program": "VASP 6.6.1, with our DFT code for the band gap and the permittivities, and pydefect 0.10.1 for the correction", "known_error": "This sort of defect wasn't checked systematically, but donors' levels deeper than 0.1 eV were 0.3 eV from measured ones on average, and anion vacancies' 0.5 eV."}, "notes": ["Charges from +3 to +1 were calculated, in a supercell of 120 atoms whose images lie 11.6 Å apart. There, at one mean-value k-point, away from Γ, VASP relaxed eight defect structures with PBEsol, and then, with r²SCAN, the best at each charge that the defect held. A relaxation stops, often at its first step in the second functional, once it is predicted to gain under 4 meV more in the first or 8 meV in the second, and that gain is counted. One that runs out of steps may have up to 50 meV left. The size correction (after Kumagai and Oba) uses a static permittivity of 20 to 31 by axis.", "Only its likeliest places were calculated, so a lower one may have been missed. Only the nearest neighbours are listed, so longer bonds may be left out.", "The remaining notes are on the crystal's structure and ground state.", "The gap in r²SCAN is typically 20 to 30% too narrow, by our tests."], "caution": "Some of these results are doubtful; see the notes after them.", "values": {"host_band_gap_eV": 4.28, "stable_charges": null, "transition_levels": [{"charges": "+3/+2", "above_valence_band_eV": null, "below_conduction_band_eV": null}, {"charges": "+2/+1", "above_valence_band_eV": null, "below_conduction_band_eV": null}, {"charges": "+1/0", "above_valence_band_eV": null, "below_conduction_band_eV": null}]}, "structure": {"cell": {"a": 5.975, "b": 3.315, "c": 12.926}, "sites": [["Y", "4c", 0.1822, 0.25, 0.198], ["Y", "4c", 0.2594, 0.25, 0.9492], ["O", "4c", 0.0255, 0.25, 0.3916], ["O", "4c", 0.1287, 0.25, 0.7806], ["O", "4c", 0.3614, 0.25, 0.5631]], "relaxed_in": "r²SCAN", "starting_structure": "a calculated one from the Materials Cloud three-dimensional crystals database, as copied in the data set Massive Atomic Diversity"}, "ground_state": {"method": "r²SCAN", "program": "our DFT code", "energy_above_hull_meV_per_atom": 101, "magnetic_order": "none"}, "notes_on_the_results": {"notes": ["VASP then ran HSE06 on two of the defect's structures and on the perfect cell, with the atoms held. Those are the states that were stable in r²SCAN or might become so, and the hybrid hasn't tested any other charge. The valence-band top is the perfect cell's highest level, moved by r²SCAN's step from its k-point to the true top, and the gap of 4.3 eV is HSE06's by our DFT code.", "As the Fermi level rises through the gap, the defect's charge seems to go from +3 to +2, then +1, then 0. (+3/+2) isn't settled: at a charge of +2, the study in r²SCAN, with self-interaction taken out, traps its electron, and the hybrid binds it less than that study does, and by under 0.6 eV if at all, on a structure from that study. (+2/+1) isn't settled: at a charge of +2, the study in r²SCAN, with self-interaction taken out, traps its electron, and the hybrid binds it less than that study does, and by under 0.6 eV if at all, on a structure from that study. (+1/0) isn't settled: at a charge of +1, a further electron may well be held like the one before it, but this method can't show by how much. It isn't known whether the defect can turn negative.", "Counting from the valence-band top, the study from r²SCAN's energies, in the same gap, has (+3/+2) at 3.74 eV; (+2/+1) not settled; (+1/0) not settled. That study's energy at a charge of +2 isn't plain r²SCAN's, whose self-interaction tends to spread a carrier. The trapped electron's energy is taken from its orbital, as calculated in the same structure without that carrier. Not all of that study's levels are settled.", "At a charge of +3, it has 5 O at 2.02 to 2.28 Å.", "With self-interaction taken out, the study in r²SCAN traps an electron 0.54 eV from the conduction-band bottom, at a charge of +2. Methods can differ by half an eV or more on such a carrier, even on one structure.", "These further numbers aren't settled. A state at a charge of +2 isn't counted, since a carrier is bound less than in r²SCAN with its self-interaction taken out. If it is counted, then by HSE06's own states, at +3 and +2, (+3/+2) lies 0.28 eV below the conduction-band bottom.", "HSE06 often makes so wide a gap too narrow, by a few tenths of an eV or, in the widest, by over 2 eV, so levels may lie further from one edge or both than is given, and one just inside the true gap may be missed.", "The remaining notes are on the crystal's structure and ground state.", "The crystal lies 101 meV per atom above another structure of this formula, a measured one (COD 1513300) in space group Ia-3."]}, "run_times": {"this_property": ["Our DFT code, r²SCAN single point (20 atoms, 36 k-points): 11 s on 4 vCPUs (AMD EPYC).", "Our DFT code, HSE06 single point with band energies (20 atoms, 24 k-points, bands at 2 k-points): 54 s on 16 vCPUs (AMD EPYC).", "Our DFT code, r²SCAN single point with band energies (20 atoms, 135 k-points, bands at 4 k-points): 18 s on 4 vCPUs (AMD EPYC).", "Our DFT code, r²SCAN DFPT Γ-point phonons, permittivity and Born charges with their ground state (20 atoms, 36 k-points, further k-points of its own for the field's response): 48 s on 16 vCPUs (AMD EPYC).", "pydefect, finite-size charge corrections, 16 runs: 2 to 5 s each on 4 vCPUs (AMD EPYC), summing to 42 s.", "Its runs, timed or not, include those on the perfect crystal, and the semilocal search for the defect's structures."]}}